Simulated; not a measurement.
{"formula": "Sc4SnTe3", "space_group": "I4/mmm", "property": "Bader charges", "method": {"name": "r²SCAN+rVV10, with Bader's analysis of the density", "program": "our DFT code", "known_error": "In our tests on over 100 crystals, our DFT code's and VASP's mean charges of an element differed by 0.01 e in the median, and by about 0.3 e at most, in perchlorates, where our DFT code's match a calculation with all the electrons."}, "notes": ["A Bader charge is not an oxidation state: in a salt it's usually smaller, and in an alloy it also counts how the atoms share the space.", "Our own script averages the atoms' charges, and gives any maximum of the density on a bond between two like atoms of a non-metal or metalloid to those atoms.", "Electrons between the atoms, as in an electride, count as an atom's unless the density has a maximum there.", "The values leave out spin–orbit coupling."], "values": {"mean_charges_e": {"Sc": 1.53, "Sn": -1.79, "Te": -1.44}, "mean_basin_volumes_Å3": {"Sc": 12.5, "Sn": 38.4, "Te": 37.8}}, "structure": {"cell": {"a": 5.852, "c": 11.783}, "sites": [["Sc", "4c", 0, 0.5, 0], ["Sc", "4e", 0, 0, 0.2411], ["Sn", "2a", 0, 0, 0], ["Te", "2b", 0, 0, 0.5], ["Te", "4d", 0, 0.5, 0.25]], "relaxed_in": "r²SCAN+rVV10", "starting_structure": "a calculated one from the Alexandria database"}, "ground_state": {"method": "r²SCAN+rVV10", "program": "our DFT code", "energy_above_hull_meV_per_atom": 39, "magnetic_order": "none"}, "run_times": {"this_property": ["Our DFT code, r²SCAN+rVV10 single point with Bader charges (8 atoms, 432 k-points): 49 s on 4 vCPUs (Intel Xeon)."]}}